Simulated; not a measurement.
{"formula": "La6In2CO", "space_group": "Fm-3m", "property": "surface energy and work function", "of": {"face": "(1 1 0)", "termination": "half a plane of La, with La2In2CO at 1.82 Å beneath it as cut"}, "method": {"name": "r²SCAN on a slab", "program": "dft", "known_error": "In our r²SCAN tests, work functions were 0.2 eV too low on average and up to 0.7 (37 faces of 16 crystals), and five elements' mean surface energies within 21% of measurement; compounds' are untested."}, "notes": ["The surface stress is rough: in our test on one face of a metal, it went from 0.8 to 1.9 N/m with the mesh and the thickness.", "The cut leaves half of one plane on each side, and a face that ends in a whole plane can have very different values.", "The cut breaks 15.9 La–In (3.66 Å), 15.9 La–La (3.68 Å) and 5.3 La–O (2.60 Å) bonds per nm², for the two new faces together.", "The slab is bare and stoichiometric. A learned potential (PET-OMat) chose its cut and starting positions, from which r²SCAN relaxed it. A reconstruction may have been missed, and no other thickness was tried."], "values": {"surface_energy_J_per_m2": 1.01, "work_function_eV": 2.71, "tensile_surface_stress_averaged_over_directions_N_per_m": 0.6, "outer_atoms_move_out_from_slab_middle_A": {"La": -0.19}}, "structure": {"cell": {"a": 10.34}, "sites": [["La", "24e", 0.2487, 0, 0], ["In", "8c", 0.25, 0.25, 0.25], ["C", "4a", 0, 0, 0], ["O", "4b", 0.5, 0.5, 0.5]], "relaxed_in": "r²SCAN", "starting_structure": "a calculated one from the Alexandria database", "slab": {"atoms": 30, "thickness_A": 11.0, "surface_cell": {"a": 7.31, "b": 10.34, "gamma": 90.0}}}, "ground_state": {"method": "r²SCAN", "program": "dft", "energy_above_hull_meV_per_atom": 0, "magnetic_order": "none"}, "run_times": {"this_property": ["The learned potential PET-OMat, first guess at the structure, which DFT may not use (10 atoms): 8 s on 4 vCPUs (Intel Xeon).", "The learned potential PET-OMat, screening and relaxations of candidate slabs, 3 runs (at most 112 atoms): from 49 s (1 face) to 2.9 min (8 faces) on 16 vCPUs (AMD EPYC), summing to 4.6 min.", "r²SCAN relaxation in a fixed cell, 4 runs (cell with vacuum, 5 steps): from 39 s (30 atoms, 25 k-points) to 1.9 min (60 atoms, 15 k-points) on 16 vCPUs (Intel Xeon), summing to 5.5 min.", "r²SCAN single point, 5 runs: from 55 s (30 atoms, 64 k-points, cell with vacuum) to 3.9 min (60 atoms, 40 k-points, cell with vacuum) on 16 vCPUs (Intel Xeon), summing to 9.7 min.", "r²SCAN single point, 3 runs (10 atoms): from 99 s (704 k-points) to 2.2 min (864 k-points) on 4 vCPUs (Intel Xeon), summing to 5.8 min.", "Together these used 5.7 vCPU-hours.", "These runs were for 4 cuts of its faces together."]}}